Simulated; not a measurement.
{"formula": "NbP", "space_group": "I4_1md", "property": "Raman spectrum", "method": {"name": "harmonic modes at Γ, from force constants by perturbation theory in r²SCAN", "program": "The DFT code, with our own scripts for the modes and their symmetries", "known_error": "In our tests on 8 metals, half of 23 measured Raman lines were met within 2.1%, but three were 13 to 15% off."}, "notes": ["The lines' areas aren't calculated.", "The k-points can move a metal's low modes far: in our tests a denser mesh raised one by half in one metal, and made a large imaginary one real in another."], "caution": "Some of these results are doubtful; see the notes after them.", "structure": {"cell": {"a": 3.34, "c": 11.448}, "sites": [["Nb", "4a", 0, 0, 0], ["P", "4a", 0, 0, 0.4171]], "relaxed_in": "r²SCAN", "starting_structure": "a calculated one from the Materials Project"}, "values": {"lines_allowed_by_symmetry": 6, "strongest_line_cm-1": null, "strongest_line_percent_of_area": null, "strongest_line_efficiency_1e-9_per_cm_per_sr": null, "total_efficiency_1e-9_per_cm_per_sr": null, "lines": [{"frequency_cm-1": 185, "symmetry": "E", "kinetic_energy_and_motion": "Nb 82%, P 18%"}, {"frequency_cm-1": 255, "symmetry": "B1", "kinetic_energy_and_motion": "Nb 100%"}, {"frequency_cm-1": 322, "symmetry": "E", "kinetic_energy_and_motion": "P 73%, Nb 27%; stretches Nb–P"}, {"frequency_cm-1": 347, "symmetry": "E", "kinetic_energy_and_motion": "P 85%, Nb 15%; stretches Nb–P"}, {"frequency_cm-1": 373, "symmetry": "A1", "kinetic_energy_and_motion": "P 75%, Nb 25%; stretches Nb–P"}, {"frequency_cm-1": 390, "symmetry": "B1", "kinetic_energy_and_motion": "P 100%"}], "optical_modes_by_where_symmetry_allows_them": {"Raman": "2B1", "Raman and infrared": "A1 + 3E"}}, "ground_state": {"method": "r²SCAN", "program": "dft", "energy_above_hull_meV_per_atom": 0, "magnetic_order": "none"}, "notes_on_the_results": {"notes": ["In r²SCAN the crystal has no gap, so any laser would be in resonance.", "A separate calculation of its harmonic spectrum, by frozen waves, found no imaginary mode at its own wavevectors.", "The remaining notes are on the crystal's structure and ground state.", "The ground state's bands, in r²SCAN, touch or overlap only slightly, and that functional can close a real gap."]}, "run_times": {"this_property": ["r²SCAN DFPT Γ-point phonons with their ground state (4 atoms, 3,200 k-points): 4.2 min on 16 vCPUs (AMD EPYC)."]}}